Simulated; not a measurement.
{"formula": "C8H15ClN4O3", "space_group": "P-1", "property": "refractive index and optical absorption", "method": {"name": "r²SCAN+rVV10 by independent particles, moved to HSE06's gap, without excitons, local fields, phonons or spin–orbit coupling", "program": "dft", "known_error": "In our tests on three crystals of molecules or rare-gas atoms the refractive index was 6 to 9% too high, partly because their relaxed cells are denser than the measured ones."}, "notes": ["Local fields, which are strong in a molecule or a molecular ion, would lower the index most along its bonds, and can halve the birefringence, though they hardly changed a carbonate's.", "The onsets rest on HSE06's gap, which is too narrow in such crystals, and leave out excitons, which lower a real edge and so take back much of that error, or reverse it. In our two tests, that gap lay 0.3 and 0.4 eV above the measured edge of absorption.", "Coordinates of k are in the reciprocal axes of the conventional cell.", "The remaining notes are on the crystal's structure and ground state.", "In a crystal of molecules, the gap in r²SCAN+rVV10 was typically 35 to 45% narrower than by G₀W₀ in our tests."], "structure": {"cell": {"a": 6.334, "b": 8.875, "c": 11.027, "alpha": 114.14, "beta": 93.74, "gamma": 100.01}, "sites": [["C", "2i", 0.1387, 0.2047, 0.477], ["C", "2i", 0.2069, 0.3924, 0.555], ["C", "2i", 0.2108, 0.3824, 0.7784], ["C", "2i", 0.2301, 0.4747, 0.7024], ["C", "2i", 0.2731, 0.6517, 0.7731], ["C", "2i", 0.2738, 0.63, 0.9819], ["C", "2i", 0.2729, 0.5438, 0.3061], ["C", "2i", 0.2951, 0.7285, 0.9117], ["H", "2i", -0.0012, 0.1719, 0.4001], ["H", "2i", 0.0924, 0.1409, 0.5399], ["H", "2i", 0.0739, 0.0039, 0.1305], ["H", "2i", 0.1829, 0.2461, 0.7371], ["H", "2i", 0.2005, 0.1564, 0.0214], ["H", "2i", 0.2017, 0.3066, 0.3015], ["H", "2i", 0.2165, 0.3852, 0.9632], ["H", "2i", 0.2692, 0.1527, 0.4256], ["H", "2i", 0.2625, 0.1061, 0.8753], ["H", "2i", 0.2901, 0.7284, 0.7177], ["H", "2i", 0.2894, 0.6776, 0.09], ["H", "2i", 0.3186, 0.0623, 0.1948], ["H", "2i", 0.3272, 0.8649, 0.9664], ["H", "2i", 0.338, 0.7499, 0.4898], ["H", "2i", 0.376, 0.7931, 0.3512], ["O", "2i", 0.159, 0.1561, 0.9338], ["O", "2i", 0.2016, 0.0985, 0.1584], ["O", "2i", 0.2615, 0.4855, 0.1826], ["N", "2i", 0.2315, 0.4333, 0.3657], ["N", "2i", 0.2328, 0.4616, 0.9129], ["N", "2i", 0.2483, 0.4954, 0.4997], ["N", "2i", 0.3185, 0.7096, 0.3889], ["Cl", "2i", 0.4406, 0.0145, 0.7155]], "relaxed_in": "r²SCAN+rVV10", "starting_structure": "a measured one from the Crystallography Open Database"}, "values": {"refractive_index_at_long_wavelengths": 1.78, "electronic_permittivity": 3.16, "refractive_index_at_589_nm": 1.86, "refractive_index_at_589_nm_by_polarisation": {"at 4° from a": 1.55, "perpendicular to the ac plane": 1.8, "along c": 2.17}, "birefringence_at_long_wavelengths": 0.48, "birefringence_at_589_nm": 0.613, "abbe_number": 11, "onset_of_direct_absorption_at_1_per_μm_eV": 3.35, "onset_above_band_gap_eV": 0.08, "onset_of_direct_absorption_at_10_per_μm_eV": 3.35, "direct_absorption_at_589_nm_per_μm": 0, "efficiency_of_an_ideal_solar_cell_0.5_μm_thick_by_direct_absorption_percent": 1.9}, "ground_state": {"method": "r²SCAN+rVV10", "program": "dft", "energy_above_hull_meV_per_atom": 162, "magnetic_order": "none"}, "notes_on_the_results": {"notes": ["Every transition is moved up by 0.80 eV, which makes the least direct gap 3.35 eV, as in HSE06. The band gap in HSE06 is 3.27 eV, and without phonons nothing is absorbed between the two.", "The transition across r²SCAN+rVV10's least direct gap, at a point near k = (0.2, 0.32, −0.18), is weak: its Kane energy 2|p|²/m is 0.18 eV, as a mean over polarisations. No transition at that point up to 3.0 eV higher has a mean Kane energy of 1 eV. But absorption is strong just above that gap, so the transition across the least direct gap doesn't describe the edge.", "Some polarisation reaches 1 per μm at 3.35 eV, and each has done so by 4.05 eV. But they don't all reach it at once until 4.34 eV.", "Up to 10 eV, the mean ε₂, smoothed by 0.1 eV, has 5 peaks, of which the lowest in energy and the most prominent are 2.5 at 3.6 eV, 3.9 at 4.1 eV, 1.9 at 6.2 eV and 1.2 at 7.1 eV.", "The remaining notes are on the crystal's structure and ground state.", "Its volume ends 7% smaller than in the measured structure from which it began. The calculation leaves out thermal and zero-point expansion."]}, "run_times": {"this_property": ["HSE06 single point with band energies (62 atoms, 24 k-points, bands at 5 k-points): 55 s on 32 vCPUs (Intel Xeon).", "r²SCAN+rVV10 single point with independent-particle optics (62 atoms, 45 k-points, 232 bands, k·p interpolation between the k-points): 60 s on 16 vCPUs (Intel Xeon).", "r²SCAN+rVV10 single point with independent-particle optics (62 atoms, 45 k-points, 1 k-point for the optics, 84 empty bands): 37 s on 16 vCPUs (Intel Xeon).", "Together these used 55 vCPU-minutes."]}}